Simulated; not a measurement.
{"formula": "La8Zn2Sn", "space_group": "C2/m", "property": "electric field gradients and quadrupole couplings", "method": {"name": "r²SCAN", "program": "dft", "known_error": "In our tests on 74 crystals, 83 quadrupole couplings of various elements lay typically 10% from the measured ones, and within 25% four times in five, though small ones can be far off."}, "notes": ["The gradients are for atoms at rest. Vzz is the tensor's principal value of largest size. A coupling is the size of eQVzz/h, for the isotope's tabulated quadrupole moment Q (Stone, IAEA, INDC(NDS)-0833, 2021). A site's number counts its element's sites in the structure's order.", "Spin–orbit coupling is left out, which can move the gradients at and beside Sn. In our tests it moved some heavy elements' by next to nothing, and Bi's in Bi₂Se₃ by over half."], "caution": "Some of these results are doubtful; see the notes after them.", "structure": {"cell": {"a": 18.453, "b": 5.045, "c": 8.318, "beta": 116.36}, "sites": [["La", "4i", 0.0887, 0, 0.4622], ["La", "4i", 0.1791, 0, 0.9722], ["La", "4i", 0.3197, 0, 0.7178], ["La", "4i", 0.4635, 0, 0.2406], ["Zn", "4i", 0.3154, 0, 0.3372], ["Sn", "2a", 0, 0, 0]], "relaxed_in": "r²SCAN", "starting_structure": "a calculated one from the Alexandria database"}, "values": {"sites": {"La1": {"Vzz_1e21_V_per_m2": -9.15, "asymmetry": 0.69, "Vzz_axis": "towards a neighbouring Sn", "isotope": "139La", "quadrupole_coupling_size_MHz": 45.6, "highest_NQR_line_MHz": 9.28}, "La2": {"Vzz_1e21_V_per_m2": 11.6, "asymmetry": 0.51, "Vzz_axis": "along b", "isotope": "139La", "quadrupole_coupling_size_MHz": 57.6, "highest_NQR_line_MHz": 12.0}, "La3": {"Vzz_1e21_V_per_m2": -2.79, "asymmetry": 0.58, "Vzz_axis": "at 77° to its shortest bond (to Zn)", "isotope": "139La", "quadrupole_coupling_size_MHz": 13.9, "highest_NQR_line_MHz": 2.88}, "La4": {"Vzz_1e21_V_per_m2": -17.1, "asymmetry": 0.22, "Vzz_axis": "at 32° to its shortest bond (to Zn)", "isotope": "139La", "quadrupole_coupling_size_MHz": 85.3, "highest_NQR_line_MHz": 18.2}, "Zn": {"Vzz_1e21_V_per_m2": -1.93, "asymmetry": 0.51, "isotope": "67Zn", "quadrupole_coupling_size_MHz": 5.68, "highest_NQR_line_MHz": 1.63}, "Sn": {"Vzz_1e21_V_per_m2": -6.84, "asymmetry": 0.31}}}, "ground_state": {"method": "r²SCAN", "program": "dft", "energy_above_hull_meV_per_atom": 36, "magnetic_order": "none"}, "notes_on_the_results": {"notes": ["At Zn and Sn, a coarser mesh of k-points may change the gradient by up to a quarter, or by 0.04 × 10²¹ V/m² where it is small."]}, "run_times": {"this_property": ["r²SCAN single point with electric field gradients, 2 runs (11 atoms): 18 s (240 k-points) and 30 s (640 k-points) on 16 vCPUs (AMD EPYC)."]}}